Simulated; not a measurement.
{"material": "Os on F-terminated diamond(001)", "family": "contacts to diamond", "design": {"semiconductor": "diamond", "face": "(001)", "contact": "Os", "termination": "F"}, "name": "Os on F-terminated diamond(001)", "semiconductor": "diamond", "semiconductor_face": "(001)", "contact": "Os", "contact_structure": "hcp", "contact_space_group": "P6_3/mmc", "spin": "none, so any magnetic order is left out", "terminating_element": "F", "segregated_element": null, "method": "Periodic cells of alternating semiconductor and contact, each with two interfaces and its own orientation of the contact, which takes the strain. The learned potential PET-MAD chose each cell's endings and arrangement. Our DFT code then relaxed all but the semiconductor's middle in r²SCAN (PAW, 480 eV). The shape in which cell 2 was searched couldn't hold the diamond's dimers in straight rows, so after its relaxation it was doubled, its dimers were aligned, and the potential and then r²SCAN relaxed it again, on the same k-points. A barrier joins r²SCAN's Fermi level to the bulk's HSE06 band edges through the electrostatic potential in that middle, with spin–orbit coupling in the valence edge. It and the interface energy are means of the cell's two interfaces. The interface energy is against the bulk semiconductor and the strained contact, whose strain energy is the learned potential's, at the chemical potentials given, which are in the middle of any range that is left free, and against the pure element for any added atoms. That with no reservoir has each cell at the potentials that favour it least, of those that the two crystals allow. A relaxation has settled once its forces are under 0.12 eV/Å and the next step promises under 0.03 eV, or once they are under 0.35 eV/Å and two steps have gained under 0.03 eV.", "check_against_measurements": {"summary": "This method failed its comparison with measurements on such contacts. Against published hole barriers of 38 contacts on bare or terminated diamond, it was 0.62 eV off (root mean square), and 0.31 eV too high on average. The difference between two contacts or terminations was 0.66 eV off, which ties with the 0.67 eV of predicting none. Compounds and interface energies are unchecked. That comparison came before terminated faces were made to keep their order, and a rerun of most of those cases was no better. The calculated gap is 5.30 eV, against a measured 5.47 (as quoted by Baumann and Nemanich, Journal of Applied Physics 83, 2072, 1998). So these values are this method's, and aren't known to be a real contact's.", "properties": {}}, "notes": ["the interface energy includes the added atoms' binding, against their own gas or crystal, so it can be negative", "every interface is clean and at 0 K; the search lets the outer 3 to 4 Å of each crystal mix, which for a reactive metal can take up most or all of the contact, as that may be only 11 Å thick", "the search is short and can miss the lowest arrangement, and the barriers have no image lowering or band bending", "the k-mesh is shifted to leave out the zone's centre, so states at a band's very edge aren't sampled; a negative barrier means that the Fermi level lies in the band, and its size is rough", "VASP supplied the band edges' small steps from the k-mesh to the true extrema, and the spin–orbit shift", "each face has one terminating atom for each of its outer atoms, and the search favoured arrangements that keep that layer on it under the contact"], "caution": "Some of these results are doubtful; see the notes after them.", "electron_barrier_eV": 2.38, "hole_barrier_eV": 2.92, "hse06_band_gap_eV": 5.3, "interface_energy_J_per_m2": -0.47, "interface_energy_with_no_reservoir_J_per_m2": -0.47, "values_are": "means over the cells", "cells_without_a_result": 0, "barrier_standard_error_eV": 0.16, "barrier_standard_error_is": "from the 0.23 eV by which such a contact's cells usually scatter", "chemical_potentials_against_the_elements_eV": {"C": 0.0, "Os": 0.0}, "cells": [{"contact_face": "(10-11)", "contact_strains_percent": [-0.7, -5.3], "area_angstrom2": 50.7, "formula": "C160F16Os56", "electron_barrier_eV": 2.4, "hole_barrier_eV": 2.89, "interface_energy_J_per_m2": -0.45, "k_mesh": [6, 4, 1], "largest_force_eV_per_angstrom": 0.391, "relaxation_settled": false, "thickest_mixed_layer_angstrom": 0.0, "contact_atoms": 56, "contact_atoms_over_3.6_angstrom_from_the_semiconductors": 56, "structure_from_the_learned_potential": {"lattice_angstrom": [[-5.035, 0.0, 0.0], [-2.518, -10.071, 0.0], [-0.219, -0.801, 38.187]], "species": ["Os", "Os", "Os", "Os", "Os", "Os", "Os", "Os", "Os", "Os", "Os", "Os", "Os", "Os", "Os", "Os", "F", "F", "F", "F", "F", "F", "F", "F", "C", "C", "C", "C", "C", "C", "C", "C", "C", "C", "C", "C", "C", "C", "C", "C", "C", "C", "C", "C", "C", "C", "C", "C", "C", "C", "C", "C", "C", "C", "C", "C", "C", "C", "C", "C", "C", "C", "C", "C", "C", "C", "C", "C", "C", "C", "C", "C", "C", "C", "C", "C", "C", "C", "C", "C", "C", "C", "C", "C", "C", "C", "C", "C", "C", "C", "C", "C", "C", "C", "C", "C", "C", "C", "C", "C", "C", "C", "C", "C", "C", "C", "C", "C", "C", "C", "C", "C", "C", "C", "C", "C", "C", "C", "C", "C", "C", "C", "C", "C", "C", "C", "C", "C", "C", "C", "C", "C", "C", "C", "C", "C", "C", "C", "C", "C", "C", "C", "C", "C", "C", "C", "C", "C", "C", "C", "C", "C", "C", "C", "C", "C", "C", "C", "C", "C", "C", "C", "C", "C", "C", "C", "C", "C", "C", "C", "C", "C", "C", "C", "C", "C", "C", "C", "C", "C", "C", "C", "C", "C", "F", "F", "F", "F", "F", "F", "F", "F", "Os", "Os", "Os", "Os", "Os", "Os", "Os", "Os", "Os", "Os", "Os", "Os", "Os", "Os", "Os", "Os", "Os", "Os", "Os", "Os", "Os", "Os", "Os", "Os", "Os", "Os", "Os", "Os", "Os", "Os", "Os", "Os", "Os", "Os", "Os", "Os", "Os", "Os", "Os", "Os"], "cartesian_positions_angstrom": [[-6.694, -10.079, -14.545], [-3.546, -2.525, -14.544], [-2.918, -5.043, -14.544], [-2.29, -7.561, -14.543], [-4.157, -9.395, -14.252], [-5.416, -4.359, -14.252], [-1.009, -1.842, -14.252], [-4.786, -6.877, -14.251], [-6.599, -6.034, -12.487], [-5.968, -8.552, -12.486], [-2.192, -3.517, -12.484], [-2.817, -0.999, -12.482], [-4.687, -2.821, -12.213], [-0.281, -0.306, -12.212], [-4.06, -5.339, -12.21], [-3.431, -7.858, -12.209], [-6.29, -5.031, -9.208], [-1.256, -2.49, -9.201], [-3.777, -7.538, -9.214], [-3.769, -2.498, -9.203], [-3.769, -0.01, -9.206], [-3.771, -5.059, -9.199], [-3.781, -10.073, -9.207], [-6.284, -7.535, -9.206], [-1.257, -2.963, -7.928], [-1.256, -4.581, -7.928], [-6.295, -9.618, -7.93], [-3.776, -2.966, -7.928], [-6.292, -8.001, -7.928], [-3.774, -8.0, -7.933], [-3.775, -4.585, -7.925], [-3.776, -9.617, -7.928], [-2.516, -4.953, -7.132], [-2.517, -7.636, -7.131], [-5.034, -2.598, -7.13], [-2.517, -9.988, -7.131], [-2.517, -2.597, -7.13], [-5.037, -9.986, -7.132], [-5.034, -4.954, -7.13], [-5.032, -7.633, -7.133], [-5.037, -1.258, -6.317], [-2.518, -6.294, -6.317], [-2.522, -1.255, -6.318], [-5.036, -6.295, -6.316], [-5.034, -8.809, -6.148], [-2.516, -3.776, -6.147], [-2.517, -8.813, -6.145], [-5.035, -3.776, -6.147], [-3.779, -1.26, -5.387], [-3.777, -6.293, -5.387], [-1.262, -1.258, -5.387], [-6.294, -6.293, -5.386], [-3.778, -8.81, -5.292], [-6.292, -8.811, -5.294], [-3.776, -3.777, -5.293], [-1.258, -3.776, -5.294], [-1.259, -0.006, -4.449], [-3.776, -0.009, -4.45], [-3.777, -2.508, -4.448], [-6.295, -5.042, -4.449], [-3.776, -7.544, -4.45], [-3.777, -5.044, -4.449], [-6.294, -7.544, -4.448], [-1.26, -2.51, -4.449], [-5.036, -10.071, -3.561], [-5.036, -7.553, -3.561], [-5.036, -5.036, -3.561], [-2.518, -10.071, -3.561], [-2.518, -7.553, -3.561], [-2.518, -5.036, -3.561], [-2.518, -2.518, -3.561], [-5.036, -2.518, -3.561], [-5.036, -8.812, -2.67], [-5.036, -6.294, -2.67], [-5.036, -3.777, -2.67], [-2.518, -8.812, -2.67], [-2.518, -6.294, -2.67], [-2.518, -3.777, -2.67], [-2.518, -1.259, -2.67], [-5.036, -1.259, -2.67], [-1.259, -1.259, -1.78], [-3.777, -8.812, -1.78], [-3.777, -6.294, -1.78], [-3.777, -1.259, -1.78], [-6.294, -8.812, -1.78], [-6.294, -6.294, -1.78], [-1.259, -3.777, -1.78], [-3.777, -3.777, -1.78], [-3.777, -10.071, -0.89], [-3.777, -7.553, -0.89], [-3.777, -5.036, -0.89], [-3.777, 0.0, -0.89], [-6.294, -7.553, -0.89], [-6.294, -5.036, -0.89], [-1.259, -2.518, -0.89], [-3.777, -2.518, -0.89], [-5.036, -2.518, 0.0], [-2.518, -10.071, 0.0], [-2.518, -7.553, 0.0], [-2.518, -2.518, 0.0], [-5.036, -10.071, 0.0], [-5.036, -7.553, 0.0], [-5.036, -5.036, 0.0], [-2.518, -5.036, 0.0], [-5.036, -1.259, 0.89], [-2.518, -8.812, 0.89], [-2.518, -6.294, 0.89], [-2.518, -1.259, 0.89], [-5.036, -8.812, 0.89], [-5.036, -6.294, 0.89], [-5.036, -3.777, 0.89], [-2.518, -3.777, 0.89], [-3.777, -3.777, 1.78], [-3.777, -1.259, 1.78], [-6.294, -8.812, 1.78], [-1.259, -3.777, 1.78], [-1.259, -1.259, 1.78], [-3.777, -8.812, 1.78], [-3.777, -6.294, 1.78], [-6.294, -6.294, 1.78], [-3.777, -2.518, 2.67], [-6.294, -10.071, 2.67], [-6.294, -7.553, 2.67], [-1.259, -2.518, 2.67], [-3.777, -10.071, 2.67], [-3.777, -7.553, 2.67], [-3.777, -5.036, 2.67], [-1.259, -5.036, 2.67], [-2.518, -5.036, 3.561], [-2.518, -2.518, 3.561], [-5.036, -10.071, 3.561], [-5.036, -5.036, 3.561], [-5.036, -2.518, 3.561], [-2.518, -10.071, 3.561], [-2.518, -7.553, 3.561], [-5.036, -7.553, 3.561], [-2.518, -3.79, 4.449], [-2.518, -1.246, 4.449], [-5.039, -8.825, 4.45], [-2.52, -8.824, 4.449], [-5.038, -1.246, 4.448], [-2.521, -6.281, 4.449], [-5.038, -3.79, 4.447], [-5.038, -6.282, 4.449], [-3.778, -8.826, 5.337], [-6.297, -8.827, 5.341], [-3.778, -3.793, 5.336], [-1.262, -3.792, 5.339], [-1.261, -1.244, 5.339], [-3.777, -1.248, 5.338], [-6.298, -6.282, 5.335], [-3.779, -6.281, 5.338], [-6.299, -7.552, 6.178], [-3.778, -2.522, 6.176], [-3.778, -7.554, 6.177], [-1.261, -2.518, 6.175], [-1.262, 0.002, 6.28], [-6.297, -10.072, 6.282], [-1.263, -5.038, 6.278], [-3.781, -5.036, 6.279], [-2.52, -2.519, 7.031], [-2.52, -7.552, 7.036], [-5.038, -7.554, 7.035], [-5.036, -2.517, 7.031], [-2.519, 0.004, 7.211], [-5.038, 0.002, 7.208], [-5.042, -5.039, 7.205], [-2.523, -5.039, 7.205], [-5.042, -6.376, 8.019], [-2.524, -3.697, 8.014], [-2.522, -6.378, 8.02], [-2.522, -8.728, 8.021], [-2.519, -1.34, 8.014], [-5.038, -3.696, 8.013], [-5.038, -1.34, 8.015], [-5.038, -8.726, 8.023], [-3.782, -6.741, 8.818], [-6.299, -6.743, 8.825], [-1.263, -3.325, 8.807], [-3.778, -8.356, 8.824], [-3.777, -1.712, 8.815], [-6.297, -8.361, 8.822], [-3.782, -3.327, 8.814], [-1.26, -1.707, 8.816], [-1.259, -3.793, 10.078], [-3.782, -6.268, 10.093], [-6.293, -6.282, 10.1], [-6.294, -8.828, 10.096], [-3.784, -8.824, 10.102], [-1.261, -1.237, 10.09], [-3.77, -1.248, 10.092], [-3.781, -3.79, 10.094], [-4.429, -3.504, 13.091], [-3.8, -6.022, 13.092], [-3.17, -8.54, 13.092], [-5.059, -0.987, 13.094], [-2.523, -0.289, 13.364], [-1.893, -2.807, 13.366], [-5.666, -7.842, 13.368], [-6.298, -5.326, 13.37], [-6.852, -9.516, 15.131], [-3.076, -4.481, 15.131], [-3.704, -1.963, 15.132], [-2.446, -6.999, 15.132], [-5.572, -3.797, 15.425], [-4.314, -8.833, 15.426], [-4.942, -6.315, 15.426], [-1.167, -1.279, 15.426], [-2.29, -2.928, 17.246], [-2.92, -0.41, 17.247], [-1.661, -5.446, 17.246], [-6.067, -7.964, 17.246], [-4.802, -2.251, 17.587], [-2.914, -9.804, 17.587], [-4.173, -4.768, 17.587], [-3.544, -7.286, 17.587], [-5.933, -3.9, 19.366], [-1.526, -1.382, 19.366], [-5.303, -6.417, 19.366], [-4.674, -8.935, 19.367], [-3.408, -3.224, 19.701], [-4.037, -0.706, 19.702], [-2.778, -5.742, 19.702], [-2.149, -8.26, 19.702], [-4.536, -4.872, 21.481], [-5.166, -2.355, 21.481], [-3.907, -7.39, 21.481], [-3.277, -9.908, 21.481], [-2.013, -4.195, 21.822], [-2.642, -1.678, 21.822], [-6.419, -6.713, 21.823], [-5.789, -9.231, 21.823]]}, "structure_relaxed_in_r2scan": {"lattice_angstrom": [[-5.035, 0.0, 0.0], [-2.518, -10.071, 0.0], [-0.181, -0.835, 39.154]], "species": ["Os", "Os", "Os", "Os", "Os", "Os", "Os", "Os", "Os", "Os", "Os", "Os", "Os", "Os", "Os", "Os", "F", "F", "F", "F", "F", "F", "F", "F", "C", "C", "C", "C", "C", "C", "C", "C", "C", "C", "C", "C", "C", "C", "C", "C", "C", "C", "C", "C", "C", "C", "C", "C", "C", "C", "C", "C", "C", "C", "C", "C", "C", "C", "C", "C", "C", "C", "C", "C", "C", "C", "C", "C", "C", "C", "C", "C", "C", "C", "C", "C", "C", "C", "C", "C", "C", "C", "C", "C", "C", "C", "C", "C", "C", "C", "C", "C", "C", "C", "C", "C", "C", "C", "C", "C", "C", "C", "C", "C", "C", "C", "C", "C", "C", "C", "C", "C", "C", "C", "C", "C", "C", "C", "C", "C", "C", "C", "C", "C", "C", "C", "C", "C", "C", "C", "C", "C", "C", "C", "C", "C", "C", "C", "C", "C", "C", "C", "C", "C", "C", "C", "C", "C", "C", "C", "C", "C", "C", "C", "C", "C", "C", "C", "C", "C", "C", "C", "C", "C", "C", "C", "C", "C", "C", "C", "C", "C", "C", "C", "C", "C", "C", "C", "C", "C", "C", "C", "C", "C", "F", "F", "F", "F", "F", "F", "F", "F", "Os", "Os", "Os", "Os", "Os", "Os", "Os", "Os", "Os", "Os", "Os", "Os", "Os", "Os", "Os", "Os", "Os", "Os", "Os", "Os", "Os", "Os", "Os", "Os", "Os", "Os", "Os", "Os", "Os", "Os", "Os", "Os", "Os", "Os", "Os", "Os", "Os", "Os", "Os", "Os"], "cartesian_positions_angstrom": [[-6.712, -10.063, -15.064], [-3.564, -2.51, -15.063], [-2.935, -5.027, -15.064], [-2.306, -7.545, -15.063], [-4.181, -9.377, -14.76], [-5.439, -4.342, -14.76], [-1.033, -1.824, -14.76], [-4.81, -6.859, -14.76], [-6.56, -6.004, -13.012], [-5.931, -8.522, -13.012], [-2.154, -3.486, -13.012], [-2.784, -0.969, -13.012], [-4.646, -2.786, -12.748], [-0.24, -0.268, -12.748], [-4.016, -5.303, -12.748], [-3.387, -7.821, -12.748], [-6.296, -5.027, -9.211], [-1.261, -2.505, -9.219], [-3.782, -7.543, -9.208], [-3.779, -2.51, -9.214], [-3.776, -0.011, -9.208], [-3.775, -5.044, -9.214], [-3.784, -10.078, -9.214], [-6.293, -7.551, -9.207], [-1.261, -2.96, -7.95], [-1.26, -4.583, -7.941], [-6.299, -9.624, -7.942], [-3.777, -2.964, -7.947], [-6.297, -8.002, -7.939], [-3.778, -8.003, -7.942], [-3.779, -4.587, -7.946], [-3.78, -9.626, -7.947], [-2.521, -4.954, -7.135], [-2.521, -7.63, -7.134], [-5.037, -2.598, -7.138], [-2.523, -9.992, -7.135], [-2.519, -2.595, -7.137], [-5.038, -9.995, -7.138], [-5.036, -4.956, -7.135], [-5.037, -7.628, -7.137], [-5.036, -1.261, -6.323], [-2.519, -6.291, -6.321], [-2.52, -1.259, -6.32], [-5.034, -6.292, -6.319], [-5.035, -8.812, -6.154], [-2.52, -3.775, -6.147], [-2.519, -8.812, -6.15], [-5.035, -3.776, -6.149], [-3.778, -1.256, -5.391], [-3.775, -6.295, -5.389], [-1.259, -1.258, -5.394], [-6.295, -6.294, -5.394], [-3.779, -8.813, -5.297], [-6.294, -8.809, -5.299], [-3.778, -3.776, -5.293], [-1.259, -3.775, -5.296], [-1.258, -0.007, -4.452], [-3.776, -0.005, -4.452], [-3.777, -2.507, -4.451], [-6.295, -5.044, -4.452], [-3.776, -7.548, -4.452], [-3.776, -5.044, -4.452], [-6.294, -7.543, -4.452], [-1.259, -2.508, -4.452], [-5.036, -10.071, -3.561], [-5.036, -7.553, -3.561], [-5.036, -5.036, -3.561], [-2.518, -10.071, -3.561], [-2.518, -7.553, -3.561], [-2.518, -5.036, -3.561], [-2.518, -2.518, -3.561], [-5.036, -2.518, -3.561], [-5.036, -8.812, -2.67], [-5.036, -6.294, -2.67], [-5.036, -3.777, -2.67], [-2.518, -8.812, -2.67], [-2.518, -6.294, -2.67], [-2.518, -3.777, -2.67], [-2.518, -1.259, -2.67], [-5.036, -1.259, -2.67], [-1.259, -1.259, -1.78], [-3.777, -8.812, -1.78], [-3.777, -6.294, -1.78], [-3.777, -1.259, -1.78], [-6.294, -8.812, -1.78], [-6.294, -6.294, -1.78], [-1.259, -3.777, -1.78], [-3.777, -3.777, -1.78], [-3.777, -10.071, -0.89], [-3.777, -7.553, -0.89], [-3.777, -5.036, -0.89], [-3.777, 0.0, -0.89], [-6.294, -7.553, -0.89], [-6.294, -5.036, -0.89], [-1.259, -2.518, -0.89], [-3.777, -2.518, -0.89], [-5.036, -2.518, 0.0], [-2.518, -10.071, 0.0], [-2.518, -7.553, 0.0], [-2.518, -2.518, 0.0], [-5.036, -10.071, 0.0], [-5.036, -7.553, 0.0], [-5.036, -5.036, 0.0], [-2.518, -5.036, 0.0], [-5.036, -1.259, 0.89], [-2.518, -8.812, 0.89], [-2.518, -6.294, 0.89], [-2.518, -1.259, 0.89], [-5.036, -8.812, 0.89], [-5.036, -6.294, 0.89], [-5.036, -3.777, 0.89], [-2.518, -3.777, 0.89], [-3.777, -3.777, 1.78], [-3.777, -1.259, 1.78], [-6.294, -8.812, 1.78], [-1.259, -3.777, 1.78], [-1.259, -1.259, 1.78], [-3.777, -8.812, 1.78], [-3.777, -6.294, 1.78], [-6.294, -6.294, 1.78], [-3.777, -2.518, 2.67], [-6.294, -10.071, 2.67], [-6.294, -7.553, 2.67], [-1.259, -2.518, 2.67], [-3.777, -10.071, 2.67], [-3.777, -7.553, 2.67], [-3.777, -5.036, 2.67], [-1.259, -5.036, 2.67], [-2.518, -5.036, 3.561], [-2.518, -2.518, 3.561], [-5.036, -10.071, 3.561], [-5.036, -5.036, 3.561], [-5.036, -2.518, 3.561], [-2.518, -10.071, 3.561], [-2.518, -7.553, 3.561], [-5.036, -7.553, 3.561], [-2.516, -3.79, 4.449], [-2.516, -1.245, 4.45], [-5.035, -8.824, 4.45], [-2.517, -8.825, 4.451], [-5.033, -1.246, 4.449], [-2.517, -6.282, 4.45], [-5.033, -3.789, 4.45], [-5.035, -6.282, 4.45], [-3.776, -8.826, 5.341], [-6.293, -8.826, 5.342], [-3.774, -3.788, 5.339], [-1.258, -3.787, 5.341], [-1.257, -1.247, 5.339], [-3.775, -1.25, 5.34], [-6.295, -6.283, 5.339], [-3.775, -6.28, 5.34], [-6.296, -7.555, 6.179], [-3.777, -2.52, 6.18], [-3.777, -7.553, 6.179], [-1.259, -2.516, 6.184], [-1.257, -0.002, 6.281], [-6.294, -10.073, 6.283], [-1.257, -5.036, 6.279], [-3.777, -5.033, 6.282], [-2.52, -2.512, 7.034], [-2.519, -7.556, 7.034], [-5.037, -7.558, 7.032], [-5.034, -2.513, 7.035], [-2.515, -0.004, 7.207], [-5.036, -0.0, 7.208], [-5.037, -5.035, 7.208], [-2.517, -5.033, 7.204], [-5.033, -6.376, 8.014], [-2.517, -3.695, 8.014], [-2.522, -6.372, 8.014], [-2.516, -8.735, 8.02], [-2.515, -1.336, 8.027], [-5.034, -3.696, 8.015], [-5.035, -1.335, 8.025], [-5.036, -8.738, 8.018], [-3.777, -6.752, 8.822], [-6.296, -6.752, 8.816], [-1.258, -3.318, 8.815], [-3.778, -8.371, 8.827], [-3.775, -1.698, 8.836], [-6.292, -8.376, 8.832], [-3.776, -3.32, 8.821], [-1.256, -1.7, 8.836], [-1.253, -3.761, 10.086], [-3.774, -6.298, 10.092], [-6.297, -6.3, 10.084], [-6.288, -8.831, 10.101], [-3.78, -8.826, 10.096], [-1.257, -1.235, 10.101], [-3.776, -1.238, 10.104], [-3.78, -3.771, 10.091], [-4.489, -3.542, 13.576], [-3.86, -6.06, 13.576], [-3.231, -8.578, 13.576], [-5.119, -1.024, 13.576], [-2.576, -0.324, 13.84], [-1.946, -2.841, 13.84], [-5.723, -7.877, 13.84], [-6.352, -5.359, 13.84], [-6.844, -9.539, 15.587], [-3.067, -4.504, 15.587], [-3.696, -1.986, 15.588], [-2.438, -7.022, 15.587], [-5.571, -3.818, 15.89], [-4.313, -8.854, 15.891], [-4.942, -6.336, 15.891], [-1.165, -1.3, 15.891], [-2.287, -2.948, 17.715], [-2.916, -0.43, 17.715], [-1.658, -5.466, 17.715], [-6.064, -7.983, 17.715], [-4.794, -2.271, 18.043], [-2.906, -9.824, 18.043], [-4.165, -4.789, 18.042], [-3.535, -7.307, 18.043], [-5.922, -3.92, 19.816], [-1.516, -1.402, 19.816], [-5.292, -6.438, 19.816], [-4.663, -8.955, 19.816], [-3.395, -3.243, 20.164], [-4.025, -0.725, 20.164], [-2.766, -5.76, 20.164], [-2.136, -8.278, 20.164], [-4.523, -4.891, 21.938], [-5.152, -2.374, 21.938], [-3.893, -7.409, 21.938], [-3.264, -9.927, 21.938], [-1.994, -4.214, 22.266], [-2.624, -1.697, 22.266], [-6.4, -6.732, 22.266], [-5.771, -9.25, 22.266]]}}, {"contact_face": "(10-11)", "contact_strains_percent": [-0.3, -5.7], "area_angstrom2": 76.1, "formula": "C240F24Os84", "electron_barrier_eV": 2.36, "hole_barrier_eV": 2.94, "interface_energy_J_per_m2": -0.5, "k_mesh": [6, 2, 1], "largest_force_eV_per_angstrom": 0.298, "relaxation_settled": true, "thickest_mixed_layer_angstrom": 0.0, "contact_atoms": 84, "contact_atoms_over_3.6_angstrom_from_the_semiconductors": 84, "structure_from_the_learned_potential": {"lattice_angstrom": [[-5.035, 0.0, 0.0], [-5.035, -15.106, 0.0], [-0.15, 0.861, 38.273]], "species": ["Os", "Os", "Os", "Os", "Os", "Os", "Os", "Os", "Os", "Os", "Os", "Os", "F", "F", "F", "F", "F", "F", "C", "C", "C", "C", "C", "C", "C", "C", "C", "C", "C", "C", "C", "C", "C", "C", "C", "C", "C", "C", "C", "C", "C", "C", "C", "C", "C", "C", "C", "C", "C", "C", "C", "C", "C", "C", "C", "C", "C", "C", "C", "C", "C", "C", "C", "C", "C", "C", "C", "C", "C", "C", "C", "C", "C", "C", "C", "C", "C", "C", "C", "C", "C", "C", "C", "C", "C", "C", "C", "C", "C", "C", "C", "C", "C", "C", "C", "C", "C", "C", "C", "C", "C", "C", "C", "C", "C", "C", "C", "C", "C", "C", "C", "C", "C", "C", "C", "C", "C", "C", "C", "C", "C", "C", "C", "C", "C", "C", "C", "C", "C", "C", "C", "C", "C", "C", "C", "C", "C", "C", "F", "F", "F", "F", "F", "F", "Os", "Os", "Os", "Os", "Os", "Os", "Os", "Os", "Os", "Os", "Os", "Os", "Os", "Os", "Os", "Os", "Os", "Os", "Os", "Os", "Os", "Os", "Os", "Os", "Os", "Os", "Os", "Os", "Os", "Os", "Os", "Os", "Os", "Os", "Os", "Os", "Os", "Os", "Os", "Os", "Os", "Os", "F", "F", "F", "F", "F", "F", "C", "C", "C", "C", "C", "C", "C", "C", "C", "C", "C", "C", "C", "C", "C", "C", "C", "C", "C", "C", "C", "C", "C", "C", "C", "C", "C", "C", "C", "C", "C", "C", "C", "C", "C", "C", "C", "C", "C", "C", "C", "C", "C", "C", "C", "C", "C", "C", "C", "C", "C", "C", "C", "C", "C", "C", "C", "C", "C", "C", "C", "C", "C", "C", "C", "C", "C", "C", "C", "C", "C", "C", "C", "C", "C", "C", "C", "C", "C", "C", "C", "C", "C", "C", "C", "C", "C", "C", "C", "C", "C", "C", "C", "C", "C", "C", "C", "C", "C", "C", "C", "C", "C", "C", "C", "C", "C", "C", "C", "C", "C", "C", "C", "C", "C", "C", "C", "C", "C", "C", "F", "F", "F", "F", "F", "F", "Os", "Os", "Os", "Os", "Os", "Os", "Os", "Os", "Os", "Os", "Os", "Os", "Os", "Os", "Os", "Os", "Os", "Os", "Os", "Os", "Os", "Os", "Os", "Os", "Os", "Os", "Os", "Os", "Os", "Os"], "cartesian_positions_angstrom": [[-6.182, -4.115, -15.491], [-5.345, -6.632, -15.49], [-1.987, -1.597, -15.49], [-2.85, -5.983, -15.195], [-4.528, -0.948, -15.194], [-3.688, -3.466, -15.195], [-3.937, -7.593, -13.422], [-5.613, -2.558, -13.419], [-4.774, -5.075, -13.418], [-2.267, -4.46, -13.146], [-3.107, -1.946, -13.144], [-6.465, -6.977, -13.144], [-3.768, -6.292, -10.102], [-3.761, -1.261, -10.093], [-6.313, -6.278, -10.099], [-1.259, -1.263, -10.094], [-3.764, -3.775, -10.09], [-6.316, -3.767, -10.084], [-4.226, -6.297, -8.821], [-5.844, -6.291, -8.821], [-0.806, -1.258, -8.815], [-4.223, -1.261, -8.813], [-4.226, -3.779, -8.813], [-0.807, -3.775, -8.81], [-1.176, -2.515, -8.014], [-3.857, -2.516, -8.016], [-6.212, -5.036, -8.016], [-3.857, -5.042, -8.018], [-3.853, -7.555, -8.021], [-6.213, -7.55, -8.022], [-5.034, -2.514, -7.032], [-5.034, -5.038, -7.033], [-5.035, -0.003, -7.034], [-5.032, -7.548, -7.036], [-2.517, -5.036, -7.206], [-2.516, -2.519, -7.205], [-5.034, -3.777, -6.178], [-5.033, -6.293, -6.178], [-5.037, -1.259, -6.176], [-2.516, -6.295, -6.282], [-2.517, -1.258, -6.282], [-2.518, -3.777, -6.28], [-3.759, -3.777, -5.336], [-6.31, -3.777, -5.338], [-3.759, -6.296, -5.339], [-1.275, -1.258, -5.338], [-3.761, -1.258, -5.341], [-6.308, -6.296, -5.34], [-6.311, -5.037, -4.45], [-1.275, -2.518, -4.449], [-3.76, -2.516, -4.449], [-3.76, -5.037, -4.449], [-3.762, -7.556, -4.45], [-6.308, -7.554, -4.45], [-5.036, -5.036, -3.561], [-5.036, -2.518, -3.561], [-2.518, -5.036, -3.561], [-2.518, -2.518, -3.561], [-2.518, 0.0, -3.561], [0.0, 0.0, -3.561], [-5.036, -3.777, -2.67], [-5.036, -1.259, -2.67], [-2.518, -3.777, -2.67], [-2.518, -1.259, -2.67], [-5.036, -6.294, -2.67], [-2.518, -6.294, -2.67], [-3.777, -6.294, -1.78], [-3.777, -3.777, -1.78], [-6.294, -6.294, -1.78], [-6.294, -3.777, -1.78], [-1.259, -1.259, -1.78], [-3.777, -1.259, -1.78], [-3.777, -5.036, -0.89], [-3.777, -2.518, -0.89], [-6.294, -5.036, -0.89], [-1.259, -2.518, -0.89], [-1.259, 0.0, -0.89], [-3.777, 0.0, -0.89], [-2.518, -7.553, 0.0], [-2.518, -5.036, 0.0], [-5.036, -7.553, 0.0], [-5.036, -5.036, 0.0], [-5.036, -2.518, 0.0], [-2.518, -2.518, 0.0], [-2.518, -6.294, 0.89], [-2.518, -3.777, 0.89], [-5.036, -6.294, 0.89], [-5.036, -3.777, 0.89], [-5.036, -1.259, 0.89], [-2.518, -1.259, 0.89], [-3.777, -1.259, 1.78], [-6.294, -6.294, 1.78], [-1.259, -1.259, 1.78], [-3.777, -6.294, 1.78], [-3.777, -3.777, 1.78], [-1.259, -3.777, 1.78], [-6.294, -7.553, 2.67], [-6.294, -5.036, 2.67], [-3.777, -7.553, 2.67], [-3.777, -5.036, 2.67], [-3.777, -2.518, 2.67], [-1.259, -2.518, 2.67], [-2.518, -2.518, 3.561], [-5.036, -7.553, 3.561], [-5.036, -2.518, 3.561], [-2.518, -7.553, 3.561], [-2.518, -5.036, 3.561], [-5.036, -5.036, 3.561], [-5.044, -1.26, 4.444], [-2.509, -1.26, 4.444], [-2.508, -3.776, 4.444], [-5.047, -3.777, 4.444], [-2.508, -6.294, 4.448], [-5.049, -6.295, 4.449], [-6.297, -6.292, 5.377], [-3.776, -1.259, 5.292], [-1.26, -3.777, 5.38], [-3.778, -3.773, 5.287], [-1.259, -1.261, 5.374], [-3.778, -6.292, 5.281], [-3.777, -0.0, 6.143], [-6.299, -5.037, 6.307], [-3.778, -2.516, 6.143], [-1.258, -2.514, 6.312], [-3.78, -5.03, 6.137], [-3.777, -7.553, 6.134], [-4.955, -2.519, 7.129], [-2.598, -2.515, 7.125], [-4.957, -0.002, 7.124], [-2.603, -5.028, 7.122], [-4.959, -5.034, 7.122], [-2.596, -0.011, 7.122], [-8.007, -6.292, 7.916], [-4.589, -6.287, 7.933], [-4.589, -3.781, 7.926], [-2.97, -3.773, 7.924], [-2.97, -1.262, 7.93], [-4.59, -1.258, 7.929], [-2.509, -6.287, 9.19], [-5.047, -6.29, 9.214], [-5.046, -3.777, 9.206], [-5.052, -1.263, 9.208], [-2.499, -1.263, 9.207], [-2.497, -3.768, 9.199], [-2.719, -0.898, 12.199], [-1.878, -3.415, 12.204], [-6.072, -5.931, 12.204], [-3.567, -5.317, 12.48], [-0.211, -0.282, 12.482], [-4.405, -2.799, 12.482], [-4.655, -6.924, 14.252], [-1.298, -1.889, 14.252], [-5.495, -4.406, 14.253], [-2.16, -6.276, 14.549], [-3.838, -1.241, 14.548], [-3.0, -3.759, 14.55], [-4.847, -2.86, 16.369], [-0.651, -0.342, 16.368], [-4.008, -5.378, 16.37], [-2.37, -2.208, 16.72], [-5.727, -7.244, 16.72], [-1.531, -4.726, 16.72], [-3.387, -3.836, 18.495], [-4.226, -1.318, 18.495], [-2.548, -6.354, 18.496], [-5.946, -3.177, 18.837], [-1.75, -0.659, 18.836], [-5.107, -5.695, 18.837], [-1.926, -4.804, 20.612], [-2.766, -2.286, 20.612], [-6.122, -7.322, 20.613], [-4.484, -4.152, 20.963], [-5.323, -1.634, 20.963], [-3.645, -6.67, 20.964], [-8.7, -11.668, -15.489], [-7.863, -14.185, -15.489], [-4.504, -9.151, -15.489], [-5.368, -13.536, -15.193], [-7.045, -8.501, -15.193], [-6.206, -11.019, -15.192], [-6.456, -15.148, -13.422], [-8.129, -10.111, -13.417], [-7.293, -12.629, -13.416], [-4.785, -12.013, -13.144], [-5.623, -9.497, -13.143], [-8.984, -14.532, -13.143], [-6.3, -13.849, -10.102], [-6.316, -8.805, -10.099], [-8.772, -13.844, -10.093], [-3.751, -8.806, -10.102], [-6.302, -11.325, -10.1], [-8.804, -11.326, -10.096], [-5.841, -13.849, -8.823], [-9.255, -13.851, -8.82], [-4.221, -8.809, -8.828], [-5.844, -8.807, -8.822], [-5.845, -11.328, -8.822], [-4.224, -11.328, -8.817], [-3.856, -10.065, -8.024], [-6.211, -10.067, -8.025], [-8.892, -12.59, -8.023], [-6.212, -12.589, -8.025], [-6.214, -15.104, -8.019], [-8.89, -15.106, -8.017], [-7.551, -10.069, -7.209], [-7.552, -12.589, -7.208], [-7.55, -7.56, -7.209], [-7.552, -15.1, -7.206], [-5.036, -12.584, -7.04], [-5.033, -10.071, -7.041], [-7.551, -11.328, -6.277], [-7.552, -13.844, -6.274], [-7.552, -8.813, -6.276], [-5.035, -13.845, -6.187], [-5.033, -8.812, -6.187], [-5.035, -11.327, -6.179], [-6.307, -11.328, -5.336], [-8.797, -11.329, -5.337], [-6.306, -13.842, -5.339], [-3.762, -8.817, -5.339], [-6.306, -8.815, -5.34], [-8.798, -13.844, -5.339], [-8.801, -12.588, -4.447], [-3.766, -10.072, -4.446], [-6.305, -10.07, -4.447], [-6.306, -12.586, -4.446], [-6.308, -15.104, -4.45], [-8.798, -15.105, -4.45], [-7.553, -12.589, -3.561], [-7.553, -10.071, -3.561], [-5.035, -12.589, -3.561], [-5.035, -10.071, -3.561], [-5.035, -7.553, -3.561], [-2.518, -7.553, -3.561], [-7.553, -11.33, -2.67], [-7.553, -8.812, -2.67], [-5.035, -11.33, -2.67], [-5.035, -8.812, -2.67], [-7.553, -13.848, -2.67], [-5.035, -13.848, -2.67], [-6.294, -13.848, -1.78], [-6.294, -11.33, -1.78], [-8.812, -13.848, -1.78], [-8.812, -11.33, -1.78], [-3.777, -8.812, -1.78], [-6.294, -8.812, -1.78], [-6.294, -12.589, -0.89], [-6.294, -10.071, -0.89], [-8.812, -12.589, -0.89], [-3.777, -10.071, -0.89], [-3.777, -7.553, -0.89], [-6.294, -7.553, -0.89], [-5.035, -15.106, 0.0], [-5.035, -12.589, 0.0], [-7.553, -15.106, 0.0], [-7.553, -12.589, 0.0], [-7.553, -10.071, 0.0], [-5.035, -10.071, 0.0], [-5.035, -13.848, 0.89], [-5.035, -11.33, 0.89], [-7.553, -13.848, 0.89], [-7.553, -11.33, 0.89], [-7.553, -8.812, 0.89], [-5.035, -8.812, 0.89], [-6.294, -8.812, 1.78], [-8.812, -13.848, 1.78], [-3.777, -8.812, 1.78], [-6.294, -13.848, 1.78], [-6.294, -11.33, 1.78], [-3.777, -11.33, 1.78], [-8.812, -15.106, 2.67], [-8.812, -12.589, 2.67], [-6.294, -15.106, 2.67], [-6.294, -12.589, 2.67], [-6.294, -10.071, 2.67], [-3.777, -10.071, 2.67], [-5.035, -10.071, 3.561], [-7.553, -15.106, 3.561], [-7.553, -10.071, 3.561], [-5.035, -15.106, 3.561], [-5.035, -12.589, 3.561], [-7.553, -12.589, 3.561], [-7.542, -8.812, 4.444], [-5.046, -8.812, 4.447], [-5.043, -11.329, 4.445], [-7.544, -11.329, 4.445], [-5.044, -13.848, 4.447], [-7.547, -13.848, 4.449], [-8.814, -13.848, 5.291], [-6.296, -8.809, 5.382], [-3.776, -11.33, 5.293], [-6.294, -11.329, 5.374], [-3.775, -8.812, 5.286], [-6.294, -13.849, 5.38], [-6.296, -7.548, 6.307], [-8.816, -12.589, 6.143], [-6.291, -10.074, 6.31], [-3.775, -10.07, 6.14], [-6.295, -12.585, 6.303], [-6.293, -15.112, 6.305], [-7.632, -10.072, 7.123], [-4.952, -10.073, 7.126], [-7.636, -7.554, 7.122], [-4.96, -12.592, 7.124], [-7.634, -12.59, 7.119], [-4.956, -7.541, 7.122], [-9.631, -13.85, 7.928], [-8.008, -13.854, 7.91], [-8.001, -11.333, 7.918], [-4.587, -11.335, 7.922], [-4.584, -8.804, 7.909], [-8.001, -8.813, 7.922], [-5.055, -13.849, 9.208], [-7.556, -13.856, 9.194], [-7.537, -11.333, 9.194], [-7.542, -8.818, 9.2], [-5.051, -8.809, 9.187], [-5.055, -11.334, 9.2], [-5.233, -8.448, 12.2], [-4.394, -10.968, 12.201], [-8.591, -13.486, 12.201], [-6.085, -12.869, 12.477], [-2.725, -7.834, 12.483], [-6.919, -10.351, 12.48], [-7.174, -14.477, 14.249], [-3.814, -9.443, 14.25], [-8.012, -11.96, 14.25], [-4.678, -13.829, 14.547], [-6.354, -8.794, 14.548], [-5.516, -11.312, 14.547], [-7.365, -10.414, 16.369], [-3.169, -7.896, 16.369], [-6.526, -12.931, 16.369], [-4.888, -9.762, 16.719], [-8.245, -14.797, 16.719], [-4.048, -12.28, 16.719], [-5.904, -11.389, 18.495], [-6.744, -8.871, 18.495], [-5.065, -13.906, 18.495], [-8.464, -10.73, 18.837], [-4.268, -8.213, 18.837], [-7.625, -13.248, 18.837], [-4.444, -12.356, 20.613], [-5.283, -9.839, 20.613], [-8.64, -14.874, 20.613], [-7.002, -11.705, 20.963], [-7.841, -9.188, 20.964], [-6.163, -14.222, 20.964]]}, "structure_relaxed_in_r2scan": {"lattice_angstrom": [[-5.035, 0.0, 0.0], [-5.035, -15.106, 0.0], [-0.06, 0.828, 39.156]], "species": ["Os", "Os", "Os", "Os", "Os", "Os", "Os", "Os", "Os", "Os", "Os", "Os", "F", "F", "F", "F", "F", "F", "C", "C", "C", "C", "C", "C", "C", "C", "C", "C", "C", "C", "C", "C", "C", "C", "C", "C", "C", "C", "C", "C", "C", "C", "C", "C", "C", "C", "C", "C", "C", "C", "C", "C", "C", "C", "C", "C", "C", "C", "C", "C", "C", "C", "C", "C", "C", "C", "C", "C", "C", "C", "C", "C", "C", "C", "C", "C", "C", "C", "C", "C", "C", "C", "C", "C", "C", "C", "C", "C", "C", "C", "C", "C", "C", "C", "C", "C", "C", "C", "C", "C", "C", "C", "C", "C", "C", "C", "C", "C", "C", "C", "C", "C", "C", "C", "C", "C", "C", "C", "C", "C", "C", "C", "C", "C", "C", "C", "C", "C", "C", "C", "C", "C", "C", "C", "C", "C", "C", "C", "F", "F", "F", "F", "F", "F", "Os", "Os", "Os", "Os", "Os", "Os", "Os", "Os", "Os", "Os", "Os", "Os", "Os", "Os", "Os", "Os", "Os", "Os", "Os", "Os", "Os", "Os", "Os", "Os", "Os", "Os", "Os", "Os", "Os", "Os", "Os", "Os", "Os", "Os", "Os", "Os", "Os", "Os", "Os", "Os", "Os", "Os", "F", "F", "F", "F", "F", "F", "C", "C", "C", "C", "C", "C", "C", "C", "C", "C", "C", "C", "C", "C", "C", "C", "C", "C", "C", "C", "C", "C", "C", "C", "C", "C", "C", "C", "C", "C", "C", "C", "C", "C", "C", "C", "C", "C", "C", "C", "C", "C", "C", "C", "C", "C", "C", "C", "C", "C", "C", "C", "C", "C", "C", "C", "C", "C", "C", "C", "C", "C", "C", "C", "C", "C", "C", "C", "C", "C", "C", "C", "C", "C", "C", "C", "C", "C", "C", "C", "C", "C", "C", "C", "C", "C", "C", "C", "C", "C", "C", "C", "C", "C", "C", "C", "C", "C", "C", "C", "C", "C", "C", "C", "C", "C", "C", "C", "C", "C", "C", "C", "C", "C", "C", "C", "C", "C", "C", "C", "F", "F", "F", "F", "F", "F", "Os", "Os", "Os", "Os", "Os", "Os", "Os", "Os", "Os", "Os", "Os", "Os", "Os", "Os", "Os", "Os", "Os", "Os", "Os", "Os", "Os", "Os", "Os", "Os", "Os", "Os", "Os", "Os", "Os", "Os"], "cartesian_positions_angstrom": [[-6.213, -4.105, -15.972], [-5.374, -6.622, -15.972], [-2.017, -1.587, -15.971], [-2.883, -5.986, -15.651], [-4.561, -0.95, -15.651], [-3.722, -3.468, -15.652], [-3.902, -7.572, -13.898], [-5.581, -2.537, -13.9], [-4.741, -5.054, -13.9], [-2.22, -4.457, -13.629], [-3.059, -1.939, -13.629], [-6.416, -6.974, -13.628], [-3.784, -6.289, -10.093], [-3.772, -1.251, -10.105], [-6.316, -6.29, -10.096], [-1.267, -1.263, -10.108], [-3.776, -3.768, -10.098], [-6.307, -3.771, -10.106], [-4.231, -6.291, -8.822], [-5.852, -6.292, -8.828], [-0.811, -1.262, -8.838], [-4.226, -1.254, -8.834], [-4.227, -3.769, -8.828], [-0.816, -3.773, -8.835], [-1.18, -2.517, -8.028], [-3.856, -2.512, -8.026], [-6.215, -5.031, -8.028], [-3.856, -5.028, -8.026], [-3.858, -7.553, -8.025], [-6.215, -7.552, -8.025], [-5.036, -2.517, -7.038], [-5.037, -5.034, -7.037], [-5.037, -0.001, -7.039], [-5.038, -7.554, -7.036], [-2.517, -5.032, -7.215], [-2.517, -2.517, -7.213], [-5.035, -3.775, -6.183], [-5.036, -6.294, -6.181], [-5.035, -1.257, -6.181], [-2.518, -6.293, -6.286], [-2.517, -1.258, -6.286], [-2.517, -3.776, -6.286], [-3.765, -3.776, -5.343], [-6.306, -3.777, -5.343], [-3.766, -6.294, -5.342], [-1.271, -1.26, -5.343], [-3.765, -1.258, -5.342], [-6.306, -6.294, -5.343], [-6.307, -5.035, -4.452], [-1.271, -2.518, -4.452], [-3.763, -2.518, -4.453], [-3.763, -5.035, -4.452], [-3.764, -7.552, -4.451], [-6.307, -7.553, -4.452], [-5.036, -5.036, -3.561], [-5.036, -2.518, -3.561], [-2.518, -5.036, -3.561], [-2.518, -2.518, -3.561], [-2.518, 0.0, -3.561], [0.0, 0.0, -3.561], [-5.036, -3.777, -2.67], [-5.036, -1.259, -2.67], [-2.518, -3.777, -2.67], [-2.518, -1.259, -2.67], [-5.036, -6.294, -2.67], [-2.518, -6.294, -2.67], [-3.777, -6.294, -1.78], [-3.777, -3.777, -1.78], [-6.294, -6.294, -1.78], [-6.294, -3.777, -1.78], [-1.259, -1.259, -1.78], [-3.777, -1.259, -1.78], [-3.777, -5.036, -0.89], [-3.777, -2.518, -0.89], [-6.294, -5.036, -0.89], [-1.259, -2.518, -0.89], [-1.259, 0.0, -0.89], [-3.777, 0.0, -0.89], [-2.518, -7.553, 0.0], [-2.518, -5.036, 0.0], [-5.036, -7.553, 0.0], [-5.036, -5.036, 0.0], [-5.036, -2.518, 0.0], [-2.518, -2.518, 0.0], [-2.518, -6.294, 0.89], [-2.518, -3.777, 0.89], [-5.036, -6.294, 0.89], [-5.036, -3.777, 0.89], [-5.036, -1.259, 0.89], [-2.518, -1.259, 0.89], [-3.777, -1.259, 1.78], [-6.294, -6.294, 1.78], [-1.259, -1.259, 1.78], [-3.777, -6.294, 1.78], [-3.777, -3.777, 1.78], [-1.259, -3.777, 1.78], [-6.294, -7.553, 2.67], [-6.294, -5.036, 2.67], [-3.777, -7.553, 2.67], [-3.777, -5.036, 2.67], [-3.777, -2.518, 2.67], [-1.259, -2.518, 2.67], [-2.518, -2.518, 3.561], [-5.036, -7.553, 3.561], [-5.036, -2.518, 3.561], [-2.518, -7.553, 3.561], [-2.518, -5.036, 3.561], [-5.036, -5.036, 3.561], [-5.044, -1.259, 4.452], [-2.509, -1.259, 4.453], [-2.511, -3.776, 4.452], [-5.044, -3.776, 4.452], [-2.509, -6.294, 4.452], [-5.045, -6.294, 4.452], [-6.294, -6.295, 5.396], [-3.777, -1.261, 5.298], [-1.26, -3.777, 5.395], [-3.777, -3.778, 5.297], [-1.259, -1.26, 5.399], [-3.778, -6.296, 5.296], [-3.776, 0.001, 6.152], [-6.295, -5.037, 6.324], [-3.776, -2.521, 6.156], [-1.26, -2.52, 6.323], [-3.777, -5.04, 6.155], [-3.776, -7.551, 6.156], [-4.955, -2.525, 7.139], [-2.597, -2.521, 7.143], [-4.956, 0.0, 7.136], [-2.596, -5.038, 7.141], [-4.958, -5.04, 7.14], [-2.598, 0.001, 7.141], [-8.001, -6.294, 7.945], [-4.588, -6.296, 7.944], [-4.586, -3.782, 7.946], [-2.968, -3.78, 7.946], [-2.963, -1.259, 7.944], [-4.582, -1.261, 7.935], [-2.513, -6.296, 9.213], [-5.039, -6.297, 9.214], [-5.04, -3.788, 9.216], [-5.038, -1.26, 9.203], [-2.506, -1.257, 9.215], [-2.516, -3.78, 9.217], [-2.804, -0.902, 12.649], [-1.966, -3.42, 12.65], [-6.16, -5.937, 12.651], [-3.64, -5.34, 12.922], [-0.283, -0.304, 12.92], [-4.48, -2.822, 12.92], [-4.66, -6.926, 14.672], [-1.303, -1.89, 14.671], [-5.499, -4.408, 14.672], [-2.168, -6.289, 14.992], [-3.848, -1.253, 14.991], [-3.008, -3.771, 14.992], [-4.847, -2.873, 16.8], [-0.651, -0.356, 16.8], [-4.008, -5.391, 16.8], [-2.36, -2.227, 17.139], [-5.717, -7.263, 17.139], [-1.521, -4.745, 17.139], [-3.366, -3.849, 18.909], [-4.205, -1.331, 18.909], [-2.526, -6.366, 18.909], [-5.917, -3.198, 19.267], [-1.721, -0.681, 19.267], [-5.078, -5.716, 19.267], [-1.887, -4.82, 21.037], [-2.726, -2.302, 21.037], [-6.084, -7.338, 21.037], [-4.436, -4.174, 21.376], [-5.275, -1.657, 21.376], [-3.596, -6.692, 21.376], [-8.731, -11.658, -15.971], [-7.891, -14.176, -15.971], [-4.535, -9.14, -15.971], [-5.401, -13.539, -15.651], [-7.079, -8.503, -15.651], [-6.24, -11.021, -15.651], [-6.42, -15.125, -13.898], [-8.099, -10.09, -13.9], [-7.259, -12.607, -13.899], [-4.738, -12.01, -13.628], [-5.577, -9.492, -13.628], [-8.933, -14.528, -13.628], [-6.299, -13.852, -10.102], [-6.306, -8.806, -10.092], [-8.801, -13.849, -10.102], [-3.768, -8.813, -10.097], [-6.3, -11.333, -10.097], [-8.794, -11.33, -10.1], [-5.845, -13.852, -8.832], [-9.261, -13.847, -8.833], [-4.225, -8.814, -8.83], [-5.845, -8.811, -8.823], [-5.846, -11.332, -8.829], [-4.223, -11.331, -8.835], [-3.856, -10.075, -8.027], [-6.215, -10.073, -8.025], [-8.893, -12.591, -8.029], [-6.216, -12.592, -8.026], [-6.215, -15.11, -8.029], [-8.894, -15.106, -8.028], [-7.554, -10.072, -7.212], [-7.556, -12.59, -7.214], [-7.555, -7.551, -7.21], [-7.554, -15.108, -7.214], [-5.036, -12.589, -7.038], [-5.034, -10.072, -7.037], [-7.554, -11.333, -6.286], [-7.554, -13.851, -6.288], [-7.554, -8.811, -6.286], [-5.036, -13.848, -6.181], [-5.035, -8.813, -6.179], [-5.036, -11.33, -6.183], [-6.306, -11.33, -5.342], [-8.8, -11.33, -5.342], [-6.308, -13.85, -5.342], [-3.764, -8.811, -5.34], [-6.306, -8.81, -5.342], [-8.8, -13.848, -5.343], [-8.8, -12.589, -4.452], [-3.765, -10.071, -4.453], [-6.307, -10.07, -4.453], [-6.307, -12.59, -4.453], [-6.306, -15.108, -4.451], [-8.8, -15.105, -4.452], [-7.553, -12.589, -3.561], [-7.553, -10.071, -3.561], [-5.035, -12.589, -3.561], [-5.035, -10.071, -3.561], [-5.035, -7.553, -3.561], [-2.518, -7.553, -3.561], [-7.553, -11.33, -2.67], [-7.553, -8.812, -2.67], [-5.035, -11.33, -2.67], [-5.035, -8.812, -2.67], [-7.553, -13.848, -2.67], [-5.035, -13.848, -2.67], [-6.294, -13.848, -1.78], [-6.294, -11.33, -1.78], [-8.812, -13.848, -1.78], [-8.812, -11.33, -1.78], [-3.777, -8.812, -1.78], [-6.294, -8.812, -1.78], [-6.294, -12.589, -0.89], [-6.294, -10.071, -0.89], [-8.812, -12.589, -0.89], [-3.777, -10.071, -0.89], [-3.777, -7.553, -0.89], [-6.294, -7.553, -0.89], [-5.035, -15.106, 0.0], [-5.035, -12.589, 0.0], [-7.553, -15.106, 0.0], [-7.553, -12.589, 0.0], [-7.553, -10.071, 0.0], [-5.035, -10.071, 0.0], [-5.035, -13.848, 0.89], [-5.035, -11.33, 0.89], [-7.553, -13.848, 0.89], [-7.553, -11.33, 0.89], [-7.553, -8.812, 0.89], [-5.035, -8.812, 0.89], [-6.294, -8.812, 1.78], [-8.812, -13.848, 1.78], [-3.777, -8.812, 1.78], [-6.294, -13.848, 1.78], [-6.294, -11.33, 1.78], [-3.777, -11.33, 1.78], [-8.812, -15.106, 2.67], [-8.812, -12.589, 2.67], [-6.294, -15.106, 2.67], [-6.294, -12.589, 2.67], [-6.294, -10.071, 2.67], [-3.777, -10.071, 2.67], [-5.035, -10.071, 3.561], [-7.553, -15.106, 3.561], [-7.553, -10.071, 3.561], [-5.035, -15.106, 3.561], [-5.035, -12.589, 3.561], [-7.553, -12.589, 3.561], [-7.545, -8.813, 4.451], [-5.043, -8.812, 4.452], [-5.044, -11.33, 4.454], [-7.545, -11.33, 4.452], [-5.045, -13.848, 4.452], [-7.544, -13.847, 4.45], [-8.812, -13.848, 5.295], [-6.295, -8.812, 5.394], [-3.776, -11.328, 5.297], [-6.296, -11.329, 5.398], [-3.776, -8.812, 5.297], [-6.296, -13.846, 5.394], [-6.294, -7.553, 6.324], [-8.811, -12.59, 6.152], [-6.296, -10.068, 6.323], [-3.776, -10.068, 6.156], [-6.295, -12.591, 6.324], [-6.296, -15.104, 6.324], [-7.633, -10.066, 7.142], [-4.957, -10.066, 7.139], [-7.63, -7.552, 7.14], [-4.955, -12.585, 7.137], [-7.632, -12.588, 7.141], [-4.957, -7.554, 7.14], [-9.624, -13.845, 7.94], [-8.001, -13.846, 7.947], [-8.002, -11.328, 7.945], [-4.586, -11.327, 7.94], [-4.586, -8.81, 7.947], [-8.001, -8.807, 7.95], [-5.05, -13.845, 9.208], [-7.542, -13.845, 9.216], [-7.552, -11.332, 9.214], [-7.549, -8.808, 9.22], [-5.04, -8.811, 9.218], [-5.042, -11.326, 9.21], [-5.321, -8.455, 12.65], [-4.483, -10.973, 12.649], [-8.678, -13.491, 12.65], [-6.158, -12.893, 12.922], [-2.8, -7.857, 12.92], [-6.997, -10.376, 12.92], [-7.178, -14.48, 14.672], [-3.821, -9.444, 14.671], [-8.017, -11.961, 14.672], [-4.686, -13.842, 14.991], [-6.365, -8.806, 14.991], [-5.526, -11.324, 14.992], [-7.365, -10.426, 16.8], [-3.169, -7.909, 16.8], [-6.526, -12.944, 16.8], [-4.878, -9.78, 17.139], [-8.235, -14.816, 17.139], [-4.039, -12.298, 17.139], [-5.883, -11.402, 18.909], [-6.722, -8.884, 18.909], [-5.044, -13.92, 18.909], [-8.435, -10.752, 19.267], [-4.239, -8.234, 19.267], [-7.596, -13.27, 19.267], [-4.405, -12.373, 21.037], [-5.244, -9.856, 21.037], [-8.601, -14.891, 21.037], [-6.953, -11.727, 21.376], [-7.792, -9.21, 21.376], [-6.114, -14.245, 21.376]]}}], "notes_on_the_results": {"notes": ["the relaxation of cell 1 stopped before it had settled, so those values aren't a fully relaxed interface's"]}, "run_times": ["structure search with the learned potential PET-MAD, 3 runs (174 to 232 atoms): 1,189 to 1,539 s each on 16 vCPUs (AMD EPYC).", "r²SCAN relaxation in our DFT code, 2 runs (174 to 232 atoms): 379 to 1,561 s each on 16 vCPUs (AMD EPYC).", "r²SCAN single point in our DFT code (232 atoms): 1,734 s on 16 vCPUs (AMD EPYC).", "relaxation with the learned potential PET-MAD (348 atoms): 30 s on 16 vCPUs (Intel Xeon).", "r²SCAN relaxation in our DFT code (348 atoms): 844 s on 16 vCPUs (Intel Xeon).", "r²SCAN single point in our DFT code (348 atoms): 288 s on 16 vCPUs (Intel Xeon)."]}